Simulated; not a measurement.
{"material": "amorphous SiO₂/largely crystalline HfO₂ with an oxide layer of 50% Y and 50% Zr", "family": "dipole layers between amorphous silica and largely crystalline hafnia", "design": {"dopant": "Y", "codopant": "Zr", "share": 50}, "added_cations_1e14_per_cm2": {"Y": 3.63, "Zr": 3.63}, "method": "Learned potentials made this structure. NEP89 quenched the two films, and PET-MAD relaxed them, and then, with every mass set to 25 u, melted the middle of the stack at 5000 K, held it at 3200 K for 4.5 ps, cooled it to 1400 K in 9 ps and then to 100 K, and relaxed it. r²SCAN at 500 eV (PAW, Γ point, dipole correction) then relaxed it for up to 12 steps, towards 0.12 eV/Å. Atoms tagged 0 stayed where the potentials put them, and those tagged 2 moved as one body. The undoped stacks' and crystalline oxides' values were calculated beforehand in the DFT code, with the same PAW files. A threshold shift is the vacuum step of a blank, which is the same stack with a layer of HfO₂, less this stack's.", "check_against_measurements": "This method missed its check: for six elements, differences between mean shifts were 0.32 V off, where 0.25 was allowed and predicting no change gives 0.44. That supports a large change's direction, and not its size. The other quantities are unchecked. Measured with Y alone, in other stacks: −0.14 V for 0.1 nm of its oxide, and −0.22 V for 0.7 nm (Zheng et al., IEEE Transactions on Electron Devices, 2022). No measured shift was compared for Zr.", "limits": "There is no silicon channel, gate metal or fixed charge, and the layer was put at the interface by hand. The potentials have no explicit long-range electrostatics. PET-MAD's energies favour large dipoles more than r²SCAN's do, so it probably exaggerates differences between layers. The slab's free faces can set its gap. The melt's height is fixed by an assumed volume for each oxide, which the added thickness mostly repeats.", "note": "This is one small glass. Its step scatters from glass to glass by 0.6 to 1.2 V, depending on the layer, so only the mean of many is a prediction. A state's shares are as the DFT code divides it among the atoms, and another division would give other shares.", "zero_of_the_shifts": "The blank only adds HfO₂ to HfO₂, which should shift nothing, yet its vacuum step lies 0.26 ± 0.05 V from that of the stack with no layer, for an unknown cause. So the zero of these shifts is unsure by about that much, and those from the blank were mostly more negative than the measured ones.", "threshold_shift_of_all_cells_V": {"mean": -0.286, "standard_error": 0.068, "cells": 128, "mean_from_the_stack_with_no_layer": -0.021}, "r2SCAN": {"vacuum_step_hafnia_less_silica_eV": -1.647, "slab_gap_eV": 4.066, "highest_filled_state_shares": {"O": 0.95, "Si": 0.02, "Hf": 0.02, "Zr": 0.0, "Y": 0.01}, "lowest_empty_state_shares": {"O": 0.4, "Si": 0.0, "Hf": 0.6, "Zr": 0.0, "Y": 0.0}, "threshold_shift_V": 0.22, "largest_force_left_eV_per_angstrom": 0.141, "dopants": {"Y": {"effective_coordination_number": 4.91, "oxygen_bond_angstrom": 2.244, "share_of_its_oxygens_on_Si": 0.56, "share_of_its_oxygens_on_Hf": 0.5}, "Zr": {"effective_coordination_number": 4.88, "oxygen_bond_angstrom": 2.044, "share_of_its_oxygens_on_Si": 0.44, "share_of_its_oxygens_on_Hf": 0.44}}, "Si_O_Si_bridges": 36, "oxygens_on_one_Si": 23, "O_O_bonds": 0}, "structure_from_the_learned_potentials": {"cell_angstrom": [10.5, 10.5, 29.0], "elements": "O Si Si Si O O O Si O O O Si Si O Si O Si Si Si O Si O O Si O O O Si Si O O O O O Si O O Si O O Si O O O O Si O O Si O O O O Si O Si O O O Si Si O O Si O O O O O O O O O O O O O O O Hf O O O Hf O O O Hf O O Hf O Hf O O O O Hf O O O Hf O O Hf O O Hf Hf Hf O O O Hf O Hf O O O O O Hf Hf Hf Hf O O O Hf Hf O O Hf O O O Hf Hf Hf O Hf O O O O O O Zr Zr Y O O O O O O O Zr Y Y Y O Zr O O O", "tags": "0011110000011011100100011010011000111010011111001101010011111000110111101221211111121212122121112112222112212112212122121212211112221222112122211111111111111111111111", "positions_angstrom": [[3.377, 3.662, 5.801], [4.443, 4.417, 6.785], [7.254, 6.661, 8.984], [8.631, 1.609, 15.136], [5.735, 4.646, 12.962], [9.178, 6.924, 14.894], [4.053, 10.207, 8.25], [3.452, 9.07, 7.247], [10.32, 10.194, 5.615], [0.429, 7.787, 6.898], [9.6, 4.135, 7.112], [6.308, 9.983, 15.518], [4.379, 0.19, 9.814], [0.727, 4.237, 5.157], [3.87, 4.169, 16.448], [1.557, 1.374, 12.503], [0.523, 8.23, 11.171], [1.226, 7.245, 8.246], [0.24, 4.218, 8.231], [4.58, 6.81, 12.043], [5.361, 7.169, 6.729], [0.87, 9.965, 8.07], [9.397, 2.346, 5.124], [8.428, 9.412, 10.327], [0.535, 1.233, 10.058], [4.699, 8.564, 6.343], [7.698, 2.782, 10.615], [9.644, 3.925, 5.526], [10.428, 0.563, 8.745], [4.863, 0.031, 16.019], [9.063, 10.279, 9.124], [4.219, 6.012, 6.662], [7.773, 5.666, 7.757], [6.551, 6.678, 5.737], [1.702, 0.672, 11.065], [4.616, 4.482, 10.738], [9.839, 4.049, 9.616], [0.819, 9.331, 6.569], [6.126, 1.849, 12.533], [2.749, 7.837, 8.084], [1.814, 3.294, 6.004], [7.834, 8.03, 9.659], [7.284, 0.699, 15.011], [10.118, 1.438, 14.53], [2.252, 4.474, 16.533], [4.424, 5.248, 12.217], [6.019, 4.172, 6.392], [0.948, 5.666, 8.342], [6.733, 1.497, 11.049], [5.585, 1.322, 9.879], [9.992, 1.498, 7.491], [9.535, 8.88, 11.383], [1.41, 1.772, 5.594], [3.495, 3.997, 9.761], [2.364, 9.515, 6.119], [7.235, 5.285, 6.247], [0.848, 6.91, 12.017], [3.061, 1.077, 10.274], [0.596, 7.818, 9.602], [10.113, 8.21, 15.319], [8.462, 4.23, 10.541], [4.112, 3.984, 8.31], [5.928, 7.349, 8.257], [10.37, 1.303, 5.91], [7.467, 5.487, 10.137], [1.092, 7.801, 15.952], [1.483, 3.366, 7.602], [7.484, 0.014, 11.103], [4.637, 9.566, 10.903], [9.07, 4.661, 12.018], [2.023, 3.983, 10.234], [8.346, 4.826, 5.131], [8.812, 1.464, 20.067], [3.447, 5.287, 22.059], [10.445, 0.036, 22.056], [8.364, 9.148, 19.458], [6.945, 7.814, 21.868], [5.209, 1.35, 20.174], [10.46, 9.111, 14.004], [5.126, 0.092, 18.167], [9.202, 9.168, 16.277], [1.713, 1.426, 20.235], [1.77, 9.178, 19.885], [10.446, 3.813, 23.444], [3.508, 1.249, 18.286], [8.694, 2.519, 23.816], [8.841, 3.976, 20.04], [1.696, 1.15, 22.338], [1.774, 3.99, 19.644], [5.195, 7.772, 23.824], [3.447, 3.812, 23.441], [4.923, 5.407, 16.581], [5.198, 1.149, 22.338], [4.427, 3.162, 15.318], [1.608, 6.702, 20.188], [0.705, 1.896, 18.019], [3.444, 2.56, 21.855], [8.584, 10.368, 17.756], [0.118, 4.363, 14.375], [1.7, 4.959, 23.875], [3.446, 0.034, 22.052], [8.696, 6.405, 22.356], [1.695, 2.519, 23.809], [7.033, 4.112, 18.294], [1.518, 5.522, 18.392], [8.696, 10.216, 23.872], [10.447, 5.289, 22.063], [6.878, 7.921, 19.795], [10.445, 9.069, 23.451], [1.16, 0.126, 14.074], [6.758, 9.346, 17.008], [5.196, 2.518, 23.81], [10.438, 2.564, 21.857], [8.675, 5.348, 18.648], [5.196, 4.958, 23.874], [10.405, 8.213, 19.754], [10.437, 7.816, 21.869], [8.693, 7.773, 23.83], [10.34, 6.769, 18.345], [6.945, 2.562, 21.856], [3.058, 4.752, 12.88], [8.695, 1.152, 22.341], [7.019, 2.591, 19.721], [5.198, 6.401, 22.352], [6.947, 3.811, 23.444], [5.189, 6.633, 20.227], [5.238, 9.1, 19.551], [7.125, 5.132, 15.036], [5.301, 5.243, 18.657], [3.446, 9.067, 23.447], [6.948, 5.287, 22.06], [1.697, 10.214, 23.869], [0.008, 2.735, 19.712], [5.195, 10.214, 23.87], [1.693, 7.773, 23.822], [8.698, 4.96, 23.876], [3.383, 7.95, 19.695], [3.542, 2.669, 19.76], [6.946, 9.067, 23.45], [4.087, 3.66, 18.003], [1.696, 6.402, 22.352], [6.947, 0.034, 22.056], [3.444, 7.812, 21.867], [8.618, 6.681, 20.239], [1.705, 0.184, 16.072], [4.285, 7.57, 15.176], [10.259, 4.302, 17.832], [8.844, 5.104, 14.033], [2.91, 8.737, 15.837], [0.534, 3.003, 16.148], [3.372, 6.403, 18.389], [10.407, 9.831, 18.462], [2.882, 9.552, 13.952], [6.863, 1.113, 18.261], [8.107, 2.986, 14.445], [1.534, 9.55, 11.358], [3.321, 9.157, 17.866], [6.054, 3.16, 14.096], [4.603, 8.7, 12.865], [6.309, 6.96, 15.788], [1.086, 4.779, 12.188], [6.925, 6.66, 18.145], [1.74, 0.173, 18.321], [6.351, 8.859, 14.376], [8.976, 1.686, 16.718], [5.234, 3.878, 20.144]]}, "structure_after_r2SCAN": {"cell_angstrom": [10.5, 10.5, 29.0], "elements": "O Si Si Si O O O Si O O O Si Si O Si O Si Si Si O Si O O Si O O O Si Si O O O O O Si O O Si O O Si O O O O Si O O Si O O O O Si O Si O O O Si Si O O Si O O O O O O O O O O O O O O O Hf O O O Hf O O O Hf O O Hf O Hf O O O O Hf O O O Hf O O Hf O O Hf Hf Hf O O O Hf O Hf O O O O O Hf Hf Hf Hf O O O Hf Hf O O Hf O O O Hf Hf Hf O Hf O O O O O O Zr Zr Y O O O O O O O Zr Y Y Y O Zr O O O", "tags": "0011110000011011100100011010011000111010011111001101010011111000110111101221211111121212122121112112222112212112212122121212211112221222112122211111111111111111111111", "positions_angstrom": [[3.377, 3.662, 5.801], [4.443, 4.417, 6.785], [7.247, 6.633, 8.988], [8.749, 1.156, 14.72], [5.904, 4.741, 13.096], [9.506, 6.536, 14.67], [4.053, 10.207, 8.25], [3.452, 9.07, 7.247], [10.32, 10.194, 5.615], [0.429, 7.787, 6.898], [9.6, 4.135, 7.112], [6.554, 9.493, 15.229], [4.451, 0.205, 9.748], [0.727, 4.237, 5.157], [4.007, 3.629, 16.105], [1.812, 1.39, 12.427], [0.564, 8.2, 11.159], [1.226, 7.245, 8.246], [0.24, 4.218, 8.231], [4.768, 6.564, 11.572], [5.361, 7.169, 6.729], [0.87, 9.965, 8.07], [9.397, 2.346, 5.124], [8.46, 9.364, 10.325], [0.593, 1.267, 10.016], [4.699, 8.564, 6.343], [7.786, 2.723, 10.524], [9.644, 3.925, 5.526], [10.428, 0.563, 8.745], [5.058, -0.563, 15.73], [9.082, 10.276, 9.151], [4.219, 6.012, 6.662], [7.773, 5.666, 7.757], [6.551, 6.678, 5.737], [1.802, 0.742, 10.97], [4.777, 4.015, 10.826], [9.883, 4.005, 9.598], [0.819, 9.331, 6.569], [6.134, 1.857, 12.364], [2.749, 7.837, 8.084], [1.814, 3.294, 6.004], [7.835, 8.003, 9.659], [7.385, 0.268, 14.658], [10.205, 0.912, 14.09], [2.402, 3.899, 16.229], [4.626, 5.081, 12.124], [6.019, 4.172, 6.392], [0.948, 5.666, 8.342], [6.807, 1.461, 10.938], [5.701, 1.27, 9.738], [9.992, 1.498, 7.491], [9.558, 8.814, 11.371], [1.41, 1.772, 5.594], [3.613, 3.76, 9.795], [2.364, 9.515, 6.119], [7.235, 5.285, 6.247], [1.021, 6.842, 11.87], [3.162, 1.172, 10.161], [0.588, 7.872, 9.57], [10.388, 7.882, 15.003], [8.518, 4.188, 10.504], [4.112, 3.984, 8.31], [5.928, 7.349, 8.257], [10.37, 1.303, 5.91], [7.51, 5.448, 10.134], [1.358, 7.55, 15.676], [1.483, 3.366, 7.602], [7.506, -0.04, 11.102], [4.662, 9.58, 10.832], [9.171, 4.565, 11.961], [2.143, 3.923, 10.258], [8.346, 4.826, 5.131], [9.036, 0.879, 19.682], [3.682, 4.701, 21.681], [10.681, -0.55, 21.678], [8.613, 8.605, 19.101], [7.18, 7.228, 21.491], [5.43, 0.781, 19.799], [10.753, 8.72, 13.662], [5.363, -0.422, 17.876], [9.439, 8.884, 15.877], [1.954, 0.858, 19.875], [1.987, 8.594, 19.634], [10.682, 3.227, 23.067], [3.703, 0.72, 17.931], [8.93, 1.934, 23.438], [8.998, 3.418, 19.682], [1.931, 0.564, 21.96], [2.019, 3.388, 19.268], [5.43, 7.186, 23.446], [3.682, 3.226, 23.063], [5.075, 4.86, 16.163], [5.433, 0.563, 21.961], [4.539, 2.593, 15.001], [1.817, 6.112, 19.801], [0.659, 1.154, 17.766], [3.68, 1.975, 21.477], [8.904, 9.952, 17.46], [0.365, 3.849, 14.225], [1.935, 4.374, 23.497], [3.681, -0.552, 21.675], [8.931, 5.819, 21.978], [1.93, 1.933, 23.431], [7.229, 3.567, 17.919], [1.732, 4.929, 18.014], [8.932, 9.63, 23.494], [10.682, 4.703, 21.685], [7.129, 7.377, 19.408], [10.68, 8.483, 23.073], [1.406, -0.201, 13.674], [7.034, 8.898, 16.718], [5.431, 1.932, 23.433], [10.674, 1.979, 21.48], [8.882, 4.768, 18.238], [5.432, 4.372, 23.496], [10.624, 7.58, 19.368], [10.672, 7.23, 21.492], [8.929, 7.187, 23.453], [10.558, 6.165, 17.922], [7.18, 1.976, 21.478], [3.256, 4.738, 12.866], [8.931, 0.566, 21.963], [7.235, 2.074, 19.354], [5.434, 5.815, 21.974], [7.183, 3.226, 23.066], [5.43, 6.071, 19.854], [5.472, 8.537, 19.193], [7.498, 4.598, 15.114], [5.516, 4.705, 18.274], [3.681, 8.482, 23.07], [7.183, 4.702, 21.683], [1.932, 9.629, 23.492], [0.19, 2.226, 19.363], [5.43, 9.628, 23.492], [1.929, 7.187, 23.445], [8.933, 4.374, 23.498], [3.611, 7.385, 19.328], [3.771, 2.133, 19.392], [7.182, 8.481, 23.072], [4.3, 3.128, 17.645], [1.932, 5.816, 21.975], [7.182, -0.552, 21.678], [3.679, 7.226, 21.489], [8.852, 6.103, 19.838], [1.893, 0.032, 15.641], [4.456, 7.179, 14.851], [10.498, 3.656, 17.585], [9.132, 4.662, 13.982], [3.184, 8.444, 15.491], [0.778, 2.206, 15.832], [3.597, 5.842, 18.034], [10.689, 9.121, 18.056], [3.14, 9.221, 13.62], [7.088, 0.627, 17.909], [8.266, 2.547, 14.038], [1.525, 9.618, 11.342], [3.505, 8.662, 17.582], [6.235, 3.012, 13.982], [4.86, 8.387, 12.577], [6.454, 6.46, 15.433], [1.3, 4.722, 12.164], [7.118, 6.132, 17.755], [1.948, -0.389, 18.157], [6.623, 8.354, 14.096], [9.123, 1.27, 16.297], [5.459, 3.331, 19.774]]}, "run_times": ["melt and quench of 2 cells with the learned potential PET-MAD, 64 runs (166 atoms): 2,063 to 6,118 s each on 4 vCPUs (AMD EPYC, Intel Xeon).", "r²SCAN relaxation, 128 runs (166 atoms): 125 to 1,102 s each on 16 vCPUs (AMD EPYC, Intel Xeon).", "HSE06 single point, 4 runs (166 atoms): 423 to 1,475 s each on 16 vCPUs (AMD EPYC, Intel Xeon)."]}